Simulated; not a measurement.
{"series": "Core levels after adsorption of C4F6 on the close-packed faces of bare metals", "what_changes": "the metal", "about": "These values are gathered from the members' own records, and the series may have further members that aren't given here. A pair of members is compared in the methods that have both. The methods disagree on it if two put it in opposite orders, each by more than any stated margin, and it's otherwise too close to tell if one is within that margin. Signs are counted likewise. A percentage is null where the mean size is within the margin. Agreement between methods doesn't show that they're right.", "quantities": [{"quantity": "C 1s binding energy from the Fermi level, in eV", "methods_and_checks": ["Plane-wave PAW DFT in VASP 6.6.1, as the difference of total energies with and without a core hole, corrected on a surface for the hole's periodic images. Each functional takes the same structure, which r²SCAN+rVV10 in our DFT code relaxed, mostly from a learned potential's proposal. Each element's binding energies are tied to one measured line, so the functionals' agreement on their size shows little, and it's their changes between members that test them. The runs have a frozen core, and on our test molecules r²SCAN's 2p shifts of Al, Si, P and S were on average 6 to 7% larger than all-electron PySCF's, by up to 0.6 eV, and some metals' were off by as large a share or more. A small shift whose initial- and final-state parts nearly cancel can be off by a larger one. A member with unlike atoms of an element gives the sort that its note names. Unless the quantity names an element, that atom can be of another element from one member to the next, as the one that binds comes first. Outside metals each face has its own zero, its vacuum level, so a change of binding energy between faces includes that of their potentials, and spectra wouldn't show it as it stands. Members can differ in their site and coverage, and their own records have the known errors."], "members": [{"member": "bare Al(111)", "note": "1s of C in C4F6, bonded to 2 F and C, and to Al of the surface; its sort is unchecked against measurements", "r²SCAN": 287.7, "RPBE": 287.58, "PBEsol": 287.75}, {"member": "bare Co(0001)", "note": "1s of C in C4F6, bonded to F and 2 C, and to 2 Co of the surface; its sort is unchecked against measurements", "r²SCAN": 286.4, "RPBE": 286.4, "PBEsol": 286.56}, {"member": "bare Cu(111)", "note": "1s of C in C4F6, bonded to 2 F and C, and to Cu of the surface; its sort is unchecked against measurements", "r²SCAN": 287.5, "RPBE": 287.44, "PBEsol": 287.58}, {"member": "bare Mo(110)", "note": "1s of C in C4F6, bonded to 2 C and F, and to 2 Mo of the surface; its sort is unchecked against measurements", "r²SCAN": 285.88, "RPBE": 285.85, "PBEsol": 286.01}, {"member": "bare Ru(0001)", "note": "1s of C in C4F6, bonded to 2 F and C, and to Ru of the surface; the mean of 1 at 287.17 and 1 at 287.82 in r²SCAN; its sort is unchecked against measurements", "r²SCAN": 287.49, "RPBE": 287.41, "PBEsol": 287.54}, {"member": "bare Rh(111)", "note": "1s of C in C4F6, bonded to F and 2 C, and to Rh of the surface; its sort is unchecked against measurements", "r²SCAN": 285.28, "RPBE": 285.33, "PBEsol": 285.49}, {"member": "bare W(110)", "note": "1s of C in C4F6, bonded to 2 C and F, and to W of the surface; its sort is unchecked against measurements", "r²SCAN": 285.89, "RPBE": 285.86, "PBEsol": 286.01}, {"member": "bare Ir(111)", "note": "1s of C in C4F6, bonded to F and 2 C, and to Ir of the surface; its sort is unchecked against measurements", "r²SCAN": 285.29, "RPBE": 285.35, "PBEsol": 285.52}]}, {"quantity": "shift from free C4F6's C bonded to 2 F and C, in eV", "methods_and_checks": ["Plane-wave PAW DFT in VASP 6.6.1, as the difference of total energies with and without a core hole, corrected on a surface for the hole's periodic images. Each functional takes the same structure, which r²SCAN+rVV10 in our DFT code relaxed, mostly from a learned potential's proposal. Each element's binding energies are tied to one measured line, so the functionals' agreement on their size shows little, and it's their changes between members that test them. The runs have a frozen core, and on our test molecules r²SCAN's 2p shifts of Al, Si, P and S were on average 6 to 7% larger than all-electron PySCF's, by up to 0.6 eV, and some metals' were off by as large a share or more. A small shift whose initial- and final-state parts nearly cancel can be off by a larger one. A member with unlike atoms of an element gives the sort that its note names. Unless the quantity names an element, that atom can be of another element from one member to the next, as the one that binds comes first. Outside metals each face has its own zero, its vacuum level, so a change of binding energy between faces includes that of their potentials, and spectra wouldn't show it as it stands. Members can differ in their site and coverage, and their own records have the known errors."], "members": [{"member": "bare Al(111)", "note": "1s of C in C4F6, bonded to 2 F and C, and to Al of the surface; counted from free C4F6's C bonded to 2 F and C; its sort is unchecked against measurements", "r²SCAN": -4.32, "RPBE": -4.17, "PBEsol": -4.11}, {"member": "bare Co(0001)", "note": "1s of C in C4F6, bonded to 2 F and C, and to Co of the surface; counted from free C4F6's C bonded to 2 F and C; its sort is unchecked against measurements", "r²SCAN": -3.41, "RPBE": -3.28, "PBEsol": -3.06}, {"member": "bare Cu(111)", "note": "1s of C in C4F6, bonded to 2 F and C, and to Cu of the surface; counted from free C4F6's C bonded to 2 F and C; its sort is unchecked against measurements", "r²SCAN": -3.74, "RPBE": -3.66, "PBEsol": -3.46}, {"member": "bare Mo(110)", "note": "1s of C in C4F6, bonded to 2 F and C, and to 2 Mo of the surface; counted from free C4F6's C bonded to 2 F and C; its sort is unchecked against measurements", "r²SCAN": -3.63, "RPBE": -3.55, "PBEsol": -3.37}, {"member": "bare Ru(0001)", "note": "1s of C in C4F6, bonded to 2 F and C, and to Ru of the surface; the mean of 1 at -3.88 and 1 at -3.23 in r²SCAN; counted from free C4F6's C bonded to 2 F and C; its sort is unchecked against measurements", "r²SCAN": -3.56, "RPBE": -3.44, "PBEsol": -3.25}, {"member": "bare Rh(111)", "note": "1s of C in C4F6, bonded to 2 F and C, and to Rh of the surface; counted from free C4F6's C bonded to 2 F and C; its sort is unchecked against measurements", "r²SCAN": -3.77, "RPBE": -3.59, "PBEsol": -3.38}, {"member": "bare W(110)", "note": "1s of C in C4F6, bonded to 2 F and C, and to W of the surface; counted from free C4F6's C bonded to 2 F and C; its sort is unchecked against measurements", "r²SCAN": -3.75, "RPBE": -3.7, "PBEsol": -3.58}, {"member": "bare Ir(111)", "note": "1s of C in C4F6, bonded to 2 F and C, and to Ir of the surface; counted from free C4F6's C bonded to 2 F and C; its sort is unchecked against measurements", "r²SCAN": -3.35, "RPBE": -3.19, "PBEsol": -3.0}], "agreement": {"margin": 0.1, "all methods": {"on_each_member's_sign": {"agree": 8, "disagree": 0}, "on_each_pair's_order": {"agree": 21, "disagree": 0, "too_close_to_tell": 7}}, "RPBE against r²SCAN": {"on_each_member's_sign": {"agree": 8, "disagree": 0}, "on_each_pair's_order": {"agree": 22, "disagree": 0, "too_close_to_tell": 6}, "mean_difference": 0.119, "mean_absolute_difference_as_percent_of_the_mean_size": 3.2, "mean_absolute_difference_in_changes_between_members_as_percent_of_their_mean_size": 16.5}, "PBEsol against r²SCAN": {"on_each_member's_sign": {"agree": 8, "disagree": 0}, "on_each_pair's_order": {"agree": 21, "disagree": 0, "too_close_to_tell": 7}, "mean_difference": 0.29, "mean_absolute_difference_as_percent_of_the_mean_size": 7.9, "mean_absolute_difference_in_changes_between_members_as_percent_of_their_mean_size": 27.4}}}, {"quantity": "F 1s binding energy from the Fermi level, in eV", "methods_and_checks": ["Plane-wave PAW DFT in VASP 6.6.1, as the difference of total energies with and without a core hole, corrected on a surface for the hole's periodic images. Each functional takes the same structure, which r²SCAN+rVV10 in our DFT code relaxed, mostly from a learned potential's proposal. Each element's binding energies are tied to one measured line, so the functionals' agreement on their size shows little, and it's their changes between members that test them. The runs have a frozen core, and on our test molecules r²SCAN's 2p shifts of Al, Si, P and S were on average 6 to 7% larger than all-electron PySCF's, by up to 0.6 eV, and some metals' were off by as large a share or more. A small shift whose initial- and final-state parts nearly cancel can be off by a larger one. A member with unlike atoms of an element gives the sort that its note names. Unless the quantity names an element, that atom can be of another element from one member to the next, as the one that binds comes first. Outside metals each face has its own zero, its vacuum level, so a change of binding energy between faces includes that of their potentials, and spectra wouldn't show it as it stands. Members can differ in their site and coverage, and their own records have the known errors."], "members": [{"member": "bare Al(111)", "note": "1s of F in C4F6, bonded to C; the mean of 4 at 685.84 and 2 at 686.85 in r²SCAN; its sort is unchecked against measurements", "r²SCAN": 686.17, "RPBE": 686.14, "PBEsol": 686.24}, {"member": "bare Co(0001)", "note": "1s of F in C4F6, bonded to C; its sort is unchecked against measurements", "r²SCAN": 686.06, "RPBE": 686.04, "PBEsol": 686.07}, {"member": "bare Cu(111)", "note": "1s of F in C4F6, bonded to C; the mean of 4 at 685.80 and 2 at 686.64 in r²SCAN; its sort is unchecked against measurements", "r²SCAN": 686.08, "RPBE": 686.08, "PBEsol": 686.11}, {"member": "bare Mo(110)", "note": "1s of F in C4F6, bonded to C, and to Mo of the surface; the mean of 1 at 684.81 and 2 at 685.87 in r²SCAN; its sort is unchecked against measurements", "r²SCAN": 685.51, "RPBE": 685.45, "PBEsol": 685.55}, {"member": "bare Ru(0001)", "note": "1s of F in C4F6, bonded to C, and to Ru of the surface; the mean of 1 at 685.18 and 1 at 685.78 in r²SCAN; its sort is unchecked against measurements", "r²SCAN": 685.48, "RPBE": 685.42, "PBEsol": 685.5}, {"member": "bare Rh(111)", "note": "1s of F in C4F6, bonded to C; the mean of 2 at 684.62 and 4 at 685.38 in r²SCAN; its sort is unchecked against measurements", "r²SCAN": 685.12, "RPBE": 685.17, "PBEsol": 685.21}, {"member": "bare W(110)", "note": "1s of F in C4F6, bonded to C, and to W of the surface; its sort is unchecked against measurements", "r²SCAN": 685.51, "RPBE": 685.46, "PBEsol": 685.58}, {"member": "bare Ir(111)", "note": "1s of F in C4F6, bonded to C; its sort is unchecked against measurements", "r²SCAN": 685.17, "RPBE": 685.23, "PBEsol": 685.29}], "agreement": {"margin": 0.1, "all methods": {"on_each_member's_sign": {"agree": 8, "disagree": 0}, "on_each_pair's_order": {"agree": 21, "disagree": 0, "too_close_to_tell": 7}}, "RPBE against r²SCAN": {"on_each_member's_sign": {"agree": 8, "disagree": 0}, "on_each_pair's_order": {"agree": 21, "disagree": 0, "too_close_to_tell": 7}, "mean_difference": -0.0137, "mean_absolute_difference_as_percent_of_the_mean_size": 0.0, "mean_absolute_difference_in_changes_between_members_as_percent_of_their_mean_size": 11.4}, "PBEsol against r²SCAN": {"on_each_member's_sign": {"agree": 8, "disagree": 0}, "on_each_pair's_order": {"agree": 22, "disagree": 0, "too_close_to_tell": 6}, "mean_difference": 0.0563, "mean_absolute_difference_as_percent_of_the_mean_size": 0.0, "mean_absolute_difference_in_changes_between_members_as_percent_of_their_mean_size": 9.3}}}, {"quantity": "shift from free C4F6's F bonded to C, in eV", "methods_and_checks": ["Plane-wave PAW DFT in VASP 6.6.1, as the difference of total energies with and without a core hole, corrected on a surface for the hole's periodic images. Each functional takes the same structure, which r²SCAN+rVV10 in our DFT code relaxed, mostly from a learned potential's proposal. Each element's binding energies are tied to one measured line, so the functionals' agreement on their size shows little, and it's their changes between members that test them. The runs have a frozen core, and on our test molecules r²SCAN's 2p shifts of Al, Si, P and S were on average 6 to 7% larger than all-electron PySCF's, by up to 0.6 eV, and some metals' were off by as large a share or more. A small shift whose initial- and final-state parts nearly cancel can be off by a larger one. A member with unlike atoms of an element gives the sort that its note names. Unless the quantity names an element, that atom can be of another element from one member to the next, as the one that binds comes first. Outside metals each face has its own zero, its vacuum level, so a change of binding energy between faces includes that of their potentials, and spectra wouldn't show it as it stands. Members can differ in their site and coverage, and their own records have the known errors."], "members": [{"member": "bare Al(111)", "note": "1s of F in C4F6, bonded to C; the mean of 4 at -4.87 and 2 at -2.79 in r²SCAN; counted from free C4F6's F bonded to C (the mean of 4 such atoms, at 694.78 eV in r²SCAN) and free C4F6's F bonded to C (the mean of 2 such atoms, at 693.71 eV in r²SCAN); its sort is unchecked against measurements", "r²SCAN": -4.18, "RPBE": -4.11, "PBEsol": -4.06}, {"member": "bare Co(0001)", "note": "1s of F in C4F6, bonded to C; counted from free C4F6's F bonded to C (the mean of 6 such atoms, at 694.42 eV in r²SCAN, which lie from 693.71 to 694.79); its sort is unchecked against measurements", "r²SCAN": -3.35, "RPBE": -3.4, "PBEsol": -3.23}, {"member": "bare Cu(111)", "note": "1s of F in C4F6, bonded to C; the mean of 4 at -4.12 and 2 at -2.22 in r²SCAN; counted from free C4F6's F bonded to C (the mean of 4 such atoms, at 694.78 eV in r²SCAN) and free C4F6's F bonded to C (the mean of 2 such atoms, at 693.71 eV in r²SCAN); its sort is unchecked against measurements", "r²SCAN": -3.49, "RPBE": -3.53, "PBEsol": -3.37}, {"member": "bare Mo(110)", "note": "1s of F in C4F6, bonded to C, and to Mo of the surface; the mean of 1 at -4.27 and 2 at -4.28 in r²SCAN; counted from free C4F6's F bonded to C (the one at 693.71 eV in r²SCAN, 1.35 Å from its heavy neighbour) and free C4F6's F bonded to C (the mean of 2 such atoms, at 694.78 eV in r²SCAN); its sort is unchecked against measurements", "r²SCAN": -4.28, "RPBE": -4.33, "PBEsol": -4.12}, {"member": "bare Ru(0001)", "note": "1s of F in C4F6, bonded to C, and to Ru of the surface; the mean of 1 at -4.53 and 1 at -2.88 in r²SCAN; counted from free C4F6's F bonded to C (the one at 694.76 eV in r²SCAN, 1.31 Å from its heavy neighbour) and free C4F6's F bonded to C (the one at 693.71 eV in r²SCAN, 1.35 Å from its heavy neighbour); its sort is unchecked against measurements", "r²SCAN": -3.71, "RPBE": -3.75, "PBEsol": -3.55}, {"member": "bare Rh(111)", "note": "1s of F in C4F6, bonded to C; the mean of 2 at -3.96 and 4 at -4.27 in r²SCAN; counted from free C4F6's F bonded to C (the mean of 2 such atoms, at 693.71 eV in r²SCAN) and free C4F6's F bonded to C (the mean of 4 such atoms, at 694.78 eV in r²SCAN); its sort is unchecked against measurements", "r²SCAN": -4.16, "RPBE": -4.08, "PBEsol": -3.91}, {"member": "bare W(110)", "note": "1s of F in C4F6, bonded to C, and to W of the surface; counted from free C4F6's F bonded to C (the mean of 3 such atoms, at 694.43 eV in r²SCAN, which lie from 693.71 to 694.79); its sort is unchecked against measurements", "r²SCAN": -4.0, "RPBE": -4.08, "PBEsol": -3.92}, {"member": "bare Ir(111)", "note": "1s of F in C4F6, bonded to C; counted from free C4F6's F bonded to C (the mean of 6 such atoms, at 694.42 eV in r²SCAN, which lie from 693.71 to 694.79); its sort is unchecked against measurements", "r²SCAN": -3.69, "RPBE": -3.64, "PBEsol": -3.48}], "agreement": {"margin": 0.1, "all methods": {"on_each_member's_sign": {"agree": 8, "disagree": 0}, "on_each_pair's_order": {"agree": 23, "disagree": 0, "too_close_to_tell": 5}}, "RPBE against r²SCAN": {"on_each_member's_sign": {"agree": 8, "disagree": 0}, "on_each_pair's_order": {"agree": 23, "disagree": 0, "too_close_to_tell": 5}, "mean_difference": -0.0075, "mean_absolute_difference_as_percent_of_the_mean_size": 1.5, "mean_absolute_difference_in_changes_between_members_as_percent_of_their_mean_size": 17.3}, "PBEsol against r²SCAN": {"on_each_member's_sign": {"agree": 8, "disagree": 0}, "on_each_pair's_order": {"agree": 24, "disagree": 0, "too_close_to_tell": 4}, "mean_difference": 0.153, "mean_absolute_difference_as_percent_of_the_mean_size": 4.0, "mean_absolute_difference_in_changes_between_members_as_percent_of_their_mean_size": 15.4}}}, {"quantity": "shift from free C4F6's C bonded to 2 C and F, in eV", "methods_and_checks": ["Plane-wave PAW DFT in VASP 6.6.1, as the difference of total energies with and without a core hole, corrected on a surface for the hole's periodic images. Each functional takes the same structure, which r²SCAN+rVV10 in our DFT code relaxed, mostly from a learned potential's proposal. Each element's binding energies are tied to one measured line, so the functionals' agreement on their size shows little, and it's their changes between members that test them. The runs have a frozen core, and on our test molecules r²SCAN's 2p shifts of Al, Si, P and S were on average 6 to 7% larger than all-electron PySCF's, by up to 0.6 eV, and some metals' were off by as large a share or more. A small shift whose initial- and final-state parts nearly cancel can be off by a larger one. A member with unlike atoms of an element gives the sort that its note names. Unless the quantity names an element, that atom can be of another element from one member to the next, as the one that binds comes first. Outside metals each face has its own zero, its vacuum level, so a change of binding energy between faces includes that of their potentials, and spectra wouldn't show it as it stands. Members can differ in their site and coverage, and their own records have the known errors."], "members": [{"member": "bare Al(111)", "note": "1s of C in C4F6, bonded to F and 2 C; counted from free C4F6's C bonded to 2 C and F; its sort is unchecked against measurements", "r²SCAN": -3.82, "RPBE": -3.72, "PBEsol": -3.66}, {"member": "bare Co(0001)", "note": "1s of C in C4F6, bonded to F and 2 C, and to 2 Co of the surface; counted from free C4F6's C bonded to 2 C and F; its sort is unchecked against measurements", "r²SCAN": -2.75, "RPBE": -2.67, "PBEsol": -2.43}, {"member": "bare Cu(111)", "note": "1s of C in C4F6, bonded to F and 2 C, and to Cu of the surface; counted from free C4F6's C bonded to 2 C and F; its sort is unchecked against measurements", "r²SCAN": -3.07, "RPBE": -3.08, "PBEsol": -2.89}, {"member": "bare Mo(110)", "note": "1s of C in C4F6, bonded to 2 C and F, and to 2 Mo of the surface; counted from free C4F6's C bonded to 2 C and F; its sort is unchecked against measurements", "r²SCAN": -3.65, "RPBE": -3.55, "PBEsol": -3.35}, {"member": "bare Ru(0001)", "note": "1s of C in C4F6, bonded to F and 2 C, and to Ru of the surface; the mean of 1 at -3.63 and 1 at -2.99 in r²SCAN; counted from free C4F6's C bonded to 2 C and F; its sort is unchecked against measurements", "r²SCAN": -3.31, "RPBE": -3.19, "PBEsol": -2.98}, {"member": "bare Rh(111)", "note": "1s of C in C4F6, bonded to F and 2 C, and to Rh of the surface; counted from free C4F6's C bonded to 2 C and F; its sort is unchecked against measurements", "r²SCAN": -3.75, "RPBE": -3.55, "PBEsol": -3.32}, {"member": "bare W(110)", "note": "1s of C in C4F6, bonded to 2 C and F, and to W of the surface; counted from free C4F6's C bonded to 2 C and F; its sort is unchecked against measurements", "r²SCAN": -3.36, "RPBE": -3.31, "PBEsol": -3.17}, {"member": "bare Ir(111)", "note": "1s of C in C4F6, bonded to F and 2 C, and to Ir of the surface; counted from free C4F6's C bonded to 2 C and F; its sort is unchecked against measurements", "r²SCAN": -3.31, "RPBE": -3.15, "PBEsol": -2.94}], "agreement": {"margin": 0.1, "all methods": {"on_each_member's_sign": {"agree": 8, "disagree": 0}, "on_each_pair's_order": {"agree": 21, "disagree": 0, "too_close_to_tell": 7}}, "RPBE against r²SCAN": {"on_each_member's_sign": {"agree": 8, "disagree": 0}, "on_each_pair's_order": {"agree": 22, "disagree": 0, "too_close_to_tell": 6}, "mean_difference": 0.1, "mean_absolute_difference_as_percent_of_the_mean_size": 3.0, "mean_absolute_difference_in_changes_between_members_as_percent_of_their_mean_size": 17.9}, "PBEsol against r²SCAN": {"on_each_member's_sign": {"agree": 8, "disagree": 0}, "on_each_pair's_order": {"agree": 21, "disagree": 0, "too_close_to_tell": 7}, "mean_difference": 0.285, "mean_absolute_difference_as_percent_of_the_mean_size": 8.4, "mean_absolute_difference_in_changes_between_members_as_percent_of_their_mean_size": 27.4}}}, {"quantity": "shift from the substrate's own line, of a surface atom that the species has changed, in eV", "methods_and_checks": ["Plane-wave PAW DFT in VASP 6.6.1, as the difference of total energies with and without a core hole, corrected on a surface for the hole's periodic images. Each functional takes the same structure, which r²SCAN+rVV10 in our DFT code relaxed, mostly from a learned potential's proposal. Each element's binding energies are tied to one measured line, so the functionals' agreement on their size shows little, and it's their changes between members that test them. The runs have a frozen core, and on our test molecules r²SCAN's 2p shifts of Al, Si, P and S were on average 6 to 7% larger than all-electron PySCF's, by up to 0.6 eV, and some metals' were off by as large a share or more. A small shift whose initial- and final-state parts nearly cancel can be off by a larger one. A member with unlike atoms of an element gives the sort that its note names. Unless the quantity names an element, that atom can be of another element from one member to the next, as the one that binds comes first. Outside metals each face has its own zero, its vacuum level, so a change of binding energy between faces includes that of their potentials, and spectra wouldn't show it as it stands. Members can differ in their site and coverage, and their own records have the known errors."], "members": [{"member": "bare Al(111)", "note": "2p3/2 of surface Al bonded to 9 Al, and to C of the species; its sort is unchecked against measurements", "r²SCAN": -0.11, "RPBE": -0.06, "PBEsol": -0.06}, {"member": "bare Co(0001)", "note": "2p3/2 of surface Co bonded to 9 Co, and to 2 C of the species; its own record has a doubt; its sort is unchecked against measurements", "r²SCAN": 0.11, "RPBE": 0.15, "PBEsol": 0.14}, {"member": "bare Cu(111)", "note": "2p3/2 of surface Cu bonded to 9 Cu, and to C of the species; its sort is unchecked against measurements", "r²SCAN": 0.02, "RPBE": 0.03, "PBEsol": 0.04}, {"member": "bare Mo(110)", "note": "3d5/2 of surface Mo bonded to 10 Mo, and to 2 C of the species; its sort is unchecked against measurements", "r²SCAN": -0.33, "RPBE": -0.33, "PBEsol": -0.34}, {"member": "bare Ru(0001)", "note": "3d5/2 of surface Ru bonded to 9 Ru, and to 2 C of the species; its sort is unchecked against measurements", "r²SCAN": -0.21, "RPBE": -0.2, "PBEsol": -0.21}, {"member": "bare Rh(111)", "note": "3d5/2 of surface Rh bonded to 9 Rh, and to C of the species; its sort is unchecked against measurements", "r²SCAN": -0.03, "RPBE": -0.07, "PBEsol": -0.09}, {"member": "bare W(110)", "note": "4f7/2 of surface W bonded to 10 W, and to C of the species; its sort is unchecked against measurements", "r²SCAN": -0.37, "RPBE": -0.36, "PBEsol": -0.36}, {"member": "bare Ir(111)", "note": "4f7/2 of surface Ir bonded to 9 Ir, and to C of the species; its sort is unchecked against measurements", "r²SCAN": -0.25, "RPBE": -0.25, "PBEsol": -0.26}], "agreement": {"margin": 0.1, "all methods": {"on_each_member's_sign": {"agree": 5, "disagree": 0, "too_close_to_tell": 3}, "on_each_pair's_order": {"agree": 19, "disagree": 0, "too_close_to_tell": 9}}, "RPBE against r²SCAN": {"on_each_member's_sign": {"agree": 5, "disagree": 0, "too_close_to_tell": 3}, "on_each_pair's_order": {"agree": 20, "disagree": 0, "too_close_to_tell": 8}, "mean_difference": 0.01, "mean_absolute_difference_as_percent_of_the_mean_size": 11.2, "mean_absolute_difference_in_changes_between_members_as_percent_of_their_mean_size": 14.7}, "PBEsol against r²SCAN": {"on_each_member's_sign": {"agree": 5, "disagree": 0, "too_close_to_tell": 3}, "on_each_pair's_order": {"agree": 19, "disagree": 0, "too_close_to_tell": 9}, "mean_difference": 0.00375, "mean_absolute_difference_as_percent_of_the_mean_size": 13.3, "mean_absolute_difference_in_changes_between_members_as_percent_of_their_mean_size": 18.2}}}]}